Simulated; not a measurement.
{"series": "Single impacts of Kr at 25 eV on bare amorphous InGaZnO₄, along the normal", "what_changes": "the aim", "about": "These values are gathered from the members' own records, and the series may have further members that aren't given here. A pair of members is compared in the methods that have both. The methods disagree on it if two put it in opposite orders, each by more than any stated margin, and it's otherwise too close to tell if one is within that margin. Signs are counted likewise. A percentage is null where the mean size is within the margin. Agreement between methods doesn't show that they're right.", "quantities": [{"quantity": "the share of its energy that the projectile takes away, in %", "methods_and_checks": ["Each value is from one trajectory of a neutral atom into a slab at rest, by Born–Oppenheimer dynamics in VASP in the functional that is named. It hasn't been checked against measurements. The periodic cells are small, which can change what leaves and the damage. Such cells were tested against much larger ones with Ar, on a learned potential. Where either cell lost an atom off its top, both lost as many in about 70%. The counts of broken bonds differed by 28% of their mean. Bonds are judged by distance."], "members": [{"member": "a point 0.1 Å from the highest In atom", "note": "In r²SCAN: The Kr is reflected, and keeps 2.87 eV (11.5% of its energy). Nothing else leaves within 552 fs. The computing time ran out before the slab could be relaxed. Its own record lists a doubt.", "r²SCAN": 11.5}, {"member": "point 1 of an evenly scattered sequence", "note": "In r²SCAN: The Kr is reflected, and keeps 0.52 eV (2.1% of its energy). Nothing else leaves within 353 fs. Once relaxed, atoms of the slab that have moved by over 1 Å: 1 Zn and 2 O (the deepest began 2.6 Å beneath the host's top), of which 1 took a like atom's place. The furthest move is 3.25 Å. Bonds between its remaining atoms that are broken: 3 Zn–O, 2 Ga–O and 1 In–O. New ones: 4 Zn–O, 3 Ga–O and 2 In–O (1.98 to 2.29 Å). Its own record lists a doubt.", "r²SCAN": 2.1}]}, {"quantity": "the projectile's greatest depth beneath the host's highest atom, in Å", "methods_and_checks": ["Each value is from one trajectory of a neutral atom into a slab at rest, by Born–Oppenheimer dynamics in VASP in the functional that is named. It hasn't been checked against measurements."], "members": [{"member": "a point 0.1 Å from the highest In atom", "note": "Its own record lists a doubt.", "r²SCAN": -0.34}, {"member": "point 1 of an evenly scattered sequence", "note": "Its own record lists a doubt.", "r²SCAN": 1.26}]}, {"quantity": "the greatest kinetic energy of any of the slab's atoms, in eV", "methods_and_checks": ["Each value is from one trajectory of a neutral atom into a slab at rest, by Born–Oppenheimer dynamics in VASP in the functional that is named. It hasn't been checked against measurements."], "members": [{"member": "a point 0.1 Å from the highest In atom", "note": "Its own record lists a doubt.", "r²SCAN": 14.28}, {"member": "point 1 of an evenly scattered sequence", "note": "Its own record lists a doubt.", "r²SCAN": 9.47}]}, {"quantity": "the potential energy at the step with the greatest force on the projectile, in eV", "methods_and_checks": ["Single points in VASP on structures from one r²SCAN trajectory for each member, counted from the slab at rest and the projectile far away. All the methods share those structures, and what an impact leaves is partly chance, so their agreement doesn't make a jump between members a trend. No such energy has been checked against a measurement."], "members": [{"member": "a point 0.1 Å from the highest In atom", "note": "Its own record lists a doubt.", "r²SCAN": 14.98, "r²SCAN+rVV10": 14.82, "PBEsol": 14.28, "RPBE": 15.79}, {"member": "point 1 of an evenly scattered sequence", "note": "Its own record lists a doubt.", "r²SCAN": 12.25, "r²SCAN+rVV10": 12.03, "PBEsol": 11.57, "RPBE": 13.17}], "agreement": {"margin": 0.2, "all methods": {"on_each_member's_sign": {"agree": 2, "disagree": 0}, "on_each_pair's_order": {"agree": 1, "disagree": 0}}, "r²SCAN+rVV10 against r²SCAN": {"on_each_member's_sign": {"agree": 2, "disagree": 0}, "on_each_pair's_order": {"agree": 1, "disagree": 0}, "mean_difference": -0.19, "mean_absolute_difference_as_percent_of_the_mean_size": 1.4, "mean_absolute_difference_in_changes_between_members_as_percent_of_their_mean_size": 2.2}, "PBEsol against r²SCAN": {"on_each_member's_sign": {"agree": 2, "disagree": 0}, "on_each_pair's_order": {"agree": 1, "disagree": 0}, "mean_difference": -0.69, "mean_absolute_difference_as_percent_of_the_mean_size": 5.1, "mean_absolute_difference_in_changes_between_members_as_percent_of_their_mean_size": 0.7}, "RPBE against r²SCAN": {"on_each_member's_sign": {"agree": 2, "disagree": 0}, "on_each_pair's_order": {"agree": 1, "disagree": 0}, "mean_difference": 0.865, "mean_absolute_difference_as_percent_of_the_mean_size": 6.4, "mean_absolute_difference_in_changes_between_members_as_percent_of_their_mean_size": 4.0}}}]}